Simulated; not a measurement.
{"formula": "Na3Sn2ClF6", "space_group": "R-3c", "property": "relaxed structure and ground state", "method": {"name": "rVV10", "program": "VASP 6.6.1", "in_general": "The crystal is relaxed with density functional theory in VASP, a plane-wave PAW code, using rVV10, a nonlocal van der Waals functional, with spin. DFT starts from a learned potential's guess (PET-MAD or PET-OMat) where that lies near the starting structure, and from the starting structure too where the guess goes far. A few collinear magnetic orders are tried wherever a moment survives, and the relaxation keeps the starting symmetry unless such an order lowers it. All this is at 0 K, for perfectly ordered crystals, without zero-point energy, spin–orbit coupling or a Hubbard U. VASP gives the energies, forces and stresses, and our own optimiser moves the atoms and the cell, with the stress corrected for the finite cutoff."}, "structure": {"cell": {"a": 5.726, "c": 43.372}, "sites": [["Na", "6b", 0, 0, 0], ["Na", "12c", 0, 0, 0.1838], ["Sn", "12c", 0, 0, 0.1071], ["Cl", "6a", 0, 0, 0.25], ["F", "36f", 0.0376, 0.4124, 0.3064]], "relaxed_in": "rVV10", "starting_structure": "a calculated one from the Materials Cloud three-dimensional crystals database, as copied in the data set Massive Atomic Diversity", "before_relaxation": {"space_group": "R-3c", "cell": {"a": 5.726, "c": 43.025}, "sites": [["Na", "6b", 0, 0, 0], ["Na", "12c", 0, 0, 0.1845], ["Sn", "12c", 0, 0, 0.1072], ["Cl", "6a", 0, 0, 0.25], ["F", "36f", 0.0418, 0.4178, 0.3062]]}}, "values": {"volume_Å3_per_atom": 17.11, "density_g_per_cm3": 3.69, "formation_energy_eV_per_atom": -2.524, "band_gap_eV": 3.07, "least_direct_gap_eV": 3.3, "magnetic_order": "none"}, "notes_on_the_results": {"notes": ["Relaxed Na₃Sn₂ClF₆: space group R-3c, 24 atoms in the primitive cell, 17.11 Å³ per atom, 3.69 g/cm³", "Neighbours: Na1 has 6 F at 2.26 Å [NaF₆ octahedron, angles 84 to 96°]. Na2 has 6 F (3 at 2.30 and 3 at 2.49 Å) and 1 Cl at 2.87 Å. Sn has 3 F at 2.13 Å [SnF₃ trigonal pyramid]. Cl has 2 Na at 2.87 Å (180° apart). F has 1 Sn at 2.13 Å and 3 Na (1 at 2.26, 1 at 2.30 and 1 at 2.49 Å). The shortest Na–Sn distance is 3.33 Å, Na–Na 3.39 Å and Sn–Sn 3.89 Å.", "Formation energy: −2.524 eV per atom, from bcc Na (space group Im-3m), grey Sn (space group Fd-3m), Cl₂ molecules and F₂ molecules.", "Magnetism: no moments survive from a start with parallel spins.", "Band gap (rVV10): 3.07 eV, indirect, from the zone-boundary point k = (0, 0.5, 1) to a point near k = (0.32, 0.34, 1). The least direct gap is 3.30 eV, at a point near k = (0.25, 0.37, 1). Here k is in the reciprocal axes of the conventional cell."]}, "run_times": {"this_calculation": ["The learned potential PET-MAD, first guess at the structure, which DFT may not use (24 atoms): 10 s on 4 vCPUs (Intel Xeon).", "VASP, rVV10 single point, 2 runs (24 atoms): 57 s (16 k-points, spin-polarised, light settings) and 78 s (64 k-points) on 32 vCPUs.", "The learned potential PET-OMat, finite-difference Hessian to precondition DFT's relaxation (24 atoms): 10 s on 4 vCPUs (Intel Xeon).", "VASP, rVV10 relaxation (24 atoms, 16 k-points, 3 steps): 2.0 min on 32 vCPUs (AMD EPYC).", "VASP, rVV10 single point with band energies (24 atoms, 32 k-points, bands at 138 k-points): 14 min on 32 vCPUs (AMD EPYC).", "Together these used 9.6 vCPU-hours."]}}